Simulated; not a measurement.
{"formula": "TiPd", "space_group": "Pmma", "property": "relaxed structure and ground state", "method": {"name": "PBE0", "program": "dft", "in_general": "The crystal is relaxed with density functional theory in a plane-wave PAW code, using PBE0, a hybrid functional with a quarter of exact exchange, with spin. DFT starts from a learned potential's guess (PET-MAD or PET-OMat) where that lies near the starting structure, and from the starting structure too where the guess goes far. A few collinear magnetic orders are tried wherever a moment survives, and the relaxation keeps the starting symmetry unless such an order lowers it. All this is at 0 K, for perfectly ordered crystals, without zero-point energy, spin–orbit coupling, a Hubbard U or long-range dispersion forces. Here r²SCAN relaxes each crystal first and searches its magnetic orders. PBE0 then relaxes it again on a coarser k-mesh, and its energy is corrected to the usual mesh by the change that r²SCAN shows between the two. In HSE06, where we tested it, that leaves an error of about 2 meV per atom in an insulator, and up to 20 in a metal. Where both functionals give a crystal no moments and a gap of over 0.15 eV, and r²SCAN shows that the coarser mesh displaces its structure, that is corrected in the same way."}, "notes": ["PBE0 began from r²SCAN's result, and ran on a coarser k-mesh. Its energy is corrected to the usual mesh by the change that r²SCAN shows between the two, which in a metal leaves it uncertain by 5 to 20 meV per atom."], "caution": "Some of these results are doubtful; see the notes after them.", "values": {"volume_Å3_per_atom": 15.59, "density_g_per_cm3": 8.22, "band_gap_eV": 0.0, "magnetic_order": "ferromagnetic", "net_spin_moment_μB_per_formula_unit": 1.37, "largest_atomic_spin_moment_μB": 1.0}, "structure": {"cell": {"a": 4.53, "b": 2.831, "c": 4.861}, "sites": [["Ti", "2e", 0.25, 0, 0.1916], ["Pd", "2f", 0.25, 0.5, 0.6805]], "relaxed_in": "PBE0", "starting_structure": "a calculated one from the Materials Project", "before_relaxation": {"space_group": "Pmma", "cell": {"a": 4.57, "b": 2.775, "c": 4.876}, "sites": [["Ti", "2e", 0.25, 0, 0.2025], ["Pd", "2f", 0.25, 0.5, 0.6866]]}}, "notes_on_the_results": {"notes": ["Relaxed TiPd: space group Pmma, 4 atoms in the primitive cell, 15.59 Å³ per atom, 8.22 g/cm³", "Neighbours: Ti has 8 Pd (4 at 2.74, 2 at 2.77 and 2 at 2.86 Å) and 4 Ti (2 at 2.83 and 2 at 2.93 Å) [anticuboctahedron]. Pd has 8 Ti (4 at 2.74, 2 at 2.77 and 2 at 2.86 Å) and 4 Pd (2 at 2.83 and 2 at 2.87 Å) [anticuboctahedron].", "Formation energy: −0.595 eV per atom, from ω-Ti (space group P6/mmm; PBE0 puts this form 12 meV per atom lower than hcp Ti) and fcc Pd (space group Fm-3m, ferromagnetic in the lowest state that our search found in PBE0, unlike the real metal).", "Magnetism: undecided, since PBE0 can't rank its best parallel and opposed orders. The results here are for the one that is ferromagnetic, with a net moment of 1.37 μB per formula unit (μ₀M = 0.511 T). The moments within atomic spheres, whose radii are about 0.4 of each atom's shortest bond and so grow with it, are Ti 1.00, Pd 0.05 μB. r²SCAN searched the magnetic orders from 14 collinear starts, and its best with opposed spins was then relaxed in PBE0 too. In PBE0 that lies 2.9 meV per Ti above parallel spins, give or take 40 on these k-meshes, which is too little to rank them. In r²SCAN itself, the best order with opposed spins lies 1.5 meV per Ti below parallel spins.", "The d or f electrons can settle in several states. Started with a U on them, they end 56 meV per atom lower than from the usual start, before PBE0 moves any atom, and that state is given. The U itself isn't in the result. In a magnetic alloy or element, PBE0 has several states of the d orbitals, and one of lower symmetry may lie below this one. In our tests in HSE06 one did in four of eight such metals, by 0.04 to 0.21 eV per atom. Opposed spins can themselves lower the symmetry and reach such a state, so the difference between the two orders may be off by as much.", "r²SCAN had relaxed the crystal to 15.53 Å³ per atom.", "Band gap (PBE0): none, so it is a metal."], "on_the_method": {"caveats": ["The U itself isn't in the result. In a magnetic alloy or element, PBE0 has several states of the d orbitals, and one of lower symmetry may lie below this one. In our tests in HSE06 one did in four of eight such metals, by 0.04 to 0.21 eV per atom. Opposed spins can themselves lower the symmetry and reach such a state, so the difference between the two orders may be off by as much."]}}, "run_times": {"this_calculation": ["r²SCAN single point, 16 runs: from 6 s (4 atoms, 480 k-points, light settings) to 56 s (16 atoms, 128 k-points, spin-polarised, light settings) on 4 vCPUs, summing to 4.0 min.", "r²SCAN single point, 8 runs (spin-polarised): from 5 s (8 atoms, 240 k-points, light settings) to 39 s (16 atoms, 880 k-points) on 16 vCPUs, summing to 2.3 min.", "r²SCAN single point, 2 runs (8 atoms, spin-polarised): 3 s (240 k-points, light settings) and 4 s (1,760 k-points) on one H100 GPU.", "r²SCAN relaxation, 6 runs: from 10 s (4 atoms, 600 k-points, spin-polarised, 9 steps) to 25 s (4 atoms, 3,366 k-points, spin-polarised, 5 steps) on 16 vCPUs, summing to 1.8 min.", "r²SCAN relaxation, 3 runs (7 steps): from 10 s (4 atoms, 600 k-points) to 43 s (8 atoms, 300 k-points, spin-polarised) on 4 vCPUs, summing to 84 s.", "r²SCAN relaxation (4 atoms, 3,520 k-points, spin-polarised, 6 steps): 6 s on one H100 GPU.", "r²SCAN single point (8 atoms, 256 k-points, spin-polarised, light settings): 31 s on 4 vCPUs (AMD EPYC 9R45).", "PBE0 single point, 6 runs: from 1.7 min (4 atoms, 432 k-points) to 19 min (8 atoms, 216 k-points, spin-polarised) on 16 vCPUs (AMD EPYC), summing to 61 min.", "PBE0 single point, with its SCF unconverged, 2 runs (8 atoms, 216 k-points, spin-polarised): 2.0 to 3.3 min each on 16 vCPUs.", "PBE0 relaxation, 2 runs (spin-polarised): 22 min (4 atoms, 432 k-points, 4 steps) and 24 min (8 atoms, 216 k-points, 6 steps) on 16 vCPUs (AMD EPYC).", "Together these used 32 vCPU-hours and 12 s of an H100."]}}